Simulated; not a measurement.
{"material": "amorphous Ta₆₇Ba₃₃ oxide", "nominal_atomic_percent": {"Ba": 10.98, "O": 66.72, "Ta": 22.3}, "how_its_cells_were_made": "The learned potential PET-MAD-S 1.6 cooled 6 melts of about 99 atoms (starting temperature 4200 to 4500 K) at 91 to 99 K/ps, with its pressure corrected to DFT's, to 45% of their starting temperature, and then to 300 K in a few ps. VASP, in r²SCAN+rVV10 without spin, then relaxed each glass's atoms and volume at 0 K. Springs kept the hot anions from pairing. So fast a quench leaves more disorder than a real glass has, and the composition may really crystallise or unmix.", "cell": "Number 4 of 6. One cell's values scatter about the glass's.", "atoms_in_the_cell": {"Ba": 11, "O": 66, "Ta": 22}, "structure": {"method": "A learned potential's quench, last relaxed in r²SCAN+rVV10 by our DFT code.", "cubic_cell_side_angstrom": 11.617, "positions_angstrom": {"Ba": [[11.31, 11.38, 3.83], [10.4, 6.38, 5.27], [2.13, 2.75, 6.04], [8.76, 0.17, 0.42], [5.44, 8.32, 11.18], [1.94, 7.19, 9.02], [0.11, 0.45, 8.94], [2.08, 7.74, 3.0], [7.4, 4.42, 11.47], [9.95, 8.69, 8.59], [4.47, 1.12, 9.61]], "O": [[6.82, 0.02, 8.45], [4.76, 4.19, 1.05], [7.25, 3.43, 5.33], [3.14, 3.86, 3.77], [3.36, 3.53, 10.41], [8.59, 3.55, 9.06], [8.69, 7.21, 3.65], [4.77, 9.97, 9.15], [6.56, 10.42, 0.94], [5.42, 10.83, 3.61], [2.18, 1.93, 8.51], [3.72, 6.46, 11.0], [0.59, 2.6, 3.41], [6.12, 5.94, 9.56], [10.96, 1.29, 1.55], [2.0, 0.3, 2.09], [6.75, 5.76, 6.47], [2.29, 11.39, 5.69], [3.95, 1.42, 3.96], [1.29, 5.12, 10.89], [9.46, 1.62, 3.89], [1.47, 0.23, 11.26], [6.99, 7.13, 1.17], [0.65, 9.78, 1.78], [11.46, 3.47, 8.62], [4.81, 3.61, 6.06], [3.76, 9.59, 1.78], [9.33, 0.7, 9.52], [0.57, 8.94, 4.95], [11.0, 1.82, 6.12], [8.74, 2.88, 1.44], [7.05, 1.8, 10.66], [3.49, 9.45, 4.68], [9.83, 4.07, 4.09], [9.7, 4.27, 6.67], [11.23, 6.27, 7.95], [5.33, 1.44, 1.78], [0.82, 9.69, 7.71], [2.3, 5.53, 1.72], [1.72, 9.04, 11.27], [0.94, 5.51, 4.18], [7.83, 9.79, 6.55], [6.26, 8.57, 4.56], [9.55, 8.91, 1.14], [3.98, 11.36, 0.14], [4.47, 1.12, 6.59], [5.54, 7.94, 7.29], [9.43, 5.78, 1.15], [8.25, 1.73, 6.85], [6.17, 2.55, 8.16], [10.71, 10.1, 10.68], [5.16, 10.19, 6.33], [4.62, 6.4, 4.85], [10.13, 5.03, 10.46], [8.62, 10.44, 3.81], [5.75, 3.98, 3.36], [11.21, 7.38, 10.63], [2.22, 4.73, 8.07], [11.51, 4.17, 1.56], [8.71, 6.37, 8.34], [0.02, 7.13, 1.45], [2.57, 2.91, 1.45], [2.91, 8.04, 6.65], [7.24, 8.56, 9.01], [6.53, 0.52, 5.27], [0.73, 2.56, 10.95]], "Ta": [[1.69, 3.53, 9.34], [5.8, 4.81, 5.12], [3.22, 4.9, 0.12], [1.11, 1.66, 0.91], [10.15, 4.82, 8.49], [11.24, 5.69, 0.21], [7.18, 10.29, 4.85], [1.45, 4.26, 2.97], [2.3, 10.48, 0.78], [4.72, 8.18, 5.56], [6.21, 9.94, 8.03], [8.67, 7.35, 1.86], [1.82, 9.52, 6.15], [4.4, 2.94, 2.53], [5.11, 11.12, 1.71], [10.11, 2.92, 2.6], [6.25, 2.1, 6.38], [9.47, 2.66, 5.62], [4.2, 11.56, 5.09], [11.35, 8.86, 0.28], [6.9, 6.72, 8.17], [7.93, 1.79, 9.04]]}}, "density": {"method": "The volume that VASP's r²SCAN+rVV10 gave after the learned potential's quench.", "known_error": "It was 4% from the measured density (root mean square) in 45 oxide glasses and dense films.", "g_per_cm3": 6.93}, "thermal_conductivity": {"method": "Calculated by the harmonic theory of Allen and Feldman, in r²SCAN+rVV10 without spin, by our plane-wave PAW DFT code. That relaxed the cell's atoms again at its volume, to 0.003 eV/Å, and found its force constants by perturbation theory, at 500 eV and Γ. They were interpolated to 4×4×4 wavevectors, with the long-ranged forces of the Born charges. A mode's diffusivity sums its couplings to the others by the heat flux, and we gave that sum's delta function a Gaussian's standard deviation of 0.95 meV, which is four spacings of the lower half of the modes. The modes have Bose–Einstein statistics, and the structure is frozen at every temperature. Anharmonicity, the long free paths of sound waves, any electrons' heat and a film's interfaces are left out.", "known_error": "It usually reads low, and it failed its check on films. For about 55 bulk oxide glasses at room temperature, it gave a median 0.8 of the measured value, and 0.65 to 1.1 for eight in ten. About a quarter of those were measured as diffusivities, which we multiplied by our own heat capacities. For 19 oxide and nitride films the median was 0.8 too, but that range was 0.5 to 1.6, and it predicted the changes between one laboratory's films no better than assuming none. In–Zn and In–Ga–Zn oxides read 0.45 to 0.75, and no oxide of Hf or Zr could be checked. Other temperatures are nearly unchecked, and the cold values can be much lower still, as Si₃N₄'s was at 100 K.", "at_300_k_w_per_m_k": 0.455, "along_x_y_and_z_at_300_k_w_per_m_k": [0.391, 0.525, 0.449], "by_temperature_w_per_m_k": {"100 K": 0.264, "150 K": 0.334, "200 K": 0.386, "250 K": 0.425, "300 K": 0.455, "400 K": 0.493, "500 K": 0.516, "600 K": 0.53}}, "dielectric_response": {"method": "Perturbation theory in r²SCAN+rVV10 by our DFT code, on a shifted 2×2×2 mesh, with the ions' part from the harmonic modes at Γ. One soft mode can dominate that part in a cell.", "known_error": "These weren't themselves checked against measurements. In 356 oxide cells both constants were a median 2% above those of a method in VASP, whose static constant erred by about 25% against measured oxides. That one was 1.6 to 1.8 times too high for five of nine films with much La or Zr, and only 0.4 to 0.6 of the four highest measured constants, those of Nb₂O₅, SrTa₂O₆, LaLuO₃ and a bismuth borate.", "electronic_dielectric_constant": 3.68, "static_dielectric_constant": 14.0, "mean_born_charges_e": {"Ba": 2.86, "O": -2.23, "Ta": 5.27}}, "run_times": ["r²SCAN+rVV10 relaxation, perturbation theory with a field and Allen–Feldman sums in our DFT code (99 atoms): 611 s on 16 vCPUs (AMD EPYC)."]}